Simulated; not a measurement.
{"formula": "CsSCN", "space_group": "Pnma", "property": "sound speeds, the Debye temperature, and rough estimates of the thermal conductivity", "method": {"name": "Christoffel's equation for sound, starting from the crystal as relaxed in optB86b-vdW", "program": "VASP 6.6.1", "run_in": "optB86b-vdW", "by_quantity": ["Debye temperature, longitudinal speed of sound, transverse speed of sound: optB86b-vdW, from the elastic constants"], "in_general": "The elastic constants, from strained cells in the ground state's own method, give the speeds and the Debye temperature. Cahill's model gives the conductivity of a glass, and Slack's formula a rough one for the crystal, with no scattering calculated and the anharmonicity guessed from Poisson's ratio. In our test on 51 measured crystals, with r²SCAN's elastic constants, Slack's was typically off by a factor of 2.6, either way. The ground state's own program gives the stresses. Our own scripts fit the elastic constants to them, and apply the published formulas."}, "caution": "Some of these results are doubtful; see the notes after them.", "structure": {"cell": {"a": 7.924, "b": 6.201, "c": 8.331}, "sites": [["Cs", "4c", 0.1763, 0.25, 0.1083], ["C", "4c", 0.169, 0.25, 0.5599], ["N", "4c", 0.2847, 0.25, 0.469], ["S", "4c", 0.0139, 0.25, 0.6903]], "relaxed_in": "optB86b-vdW", "starting_structure": "a calculated one from the Materials Project"}, "values": {"longitudinal_sound_speed_of_a_polycrystal_in_km/s": 2.71, "shear_sound_speed_of_a_polycrystal_in_km/s": 1.34, "Debye_mean_of_the_sound_speeds_in_km/s": 1.45, "highest_sound_speed_in_any_direction_in_km/s": 3.23, "lowest_sound_speed_in_any_direction_in_km/s": 0.95, "acoustic_impedance_of_a_polycrystal_in_MRayl": 8.4, "Debye_temperature_from_the_elastic_constants_in_K": 146, "least_lattice_thermal_conductivity_at_300_K_by_Cahill's_model_in_W/(m_K)": 0.34, "lattice_thermal_conductivity_at_300_K_by_Slack's_formula_in_W/(m_K)": 0.2}, "notes_on_the_results": {"notes": ["Sound, from the elastic constants by VASP's optB86b-vdW: in a polycrystal 2.71 km/s lengthwise and 1.34 in shear, from a bulk modulus of 15.4 GPa, a shear modulus of 5.5 GPa and a density of 3.10 g/cm³. Its acoustic impedance is 8.4 MRayl.", "The three waves' speeds in km/s are 2.57, 1.73 and 1.11 along a; 2.98, 1.11 and 0.95 along b; 3.18, 1.73 and 0.95 along c. Over all directions they range from 0.95 to 3.23.", "Debye temperature: 146 K, from a mean speed of 1.45 km/s, which is over the single crystal's directions and weights the slowest waves most.", "Cahill's model gives 0.34 W/(m K) at 300 K for the conductivity that its lattice would have as a glass, which is roughly the least that it could have.", "Slack's formula gives 0.17 W/(m K) at 300 K, for 16 atoms in the primitive cell and a Grüneisen parameter of 2.05, which is only guessed from Poisson's ratio, 0.34. No scattering of phonons was calculated. That is under the value for a glass, so one of the two estimates has failed here."]}, "run_times": {"this_calculation": ["The learned potential PET-OMat, finite-difference Hessian to precondition DFT's relaxation, 7 runs (16 atoms): 10 s each on 4 vCPUs (Intel Xeon), summing to 70 s.", "VASP, optB86b-vdW relaxation in a fixed cell for the elastic constants, 7 runs (16 atoms, 48 k-points): from 86 s (2 steps) to 4.8 min (5 steps) on 32 vCPUs, summing to 25 min.", "Together these used 14 vCPU-hours."]}}